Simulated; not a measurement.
{"fragment": "AlH(CH3)Cl", "formula": "AlCH4Cl", "face": "IrAl(110)", "about": "Part of a network of reactions for the thermal atomic layer deposition of IrAl on itself. The slab was cut from the crystal at rev-vdW-DF2's lattice (a = 3.006 Å), and is 6.5 Å thick, with its lowest 50% of atoms held and Al and Ir outermost. In rev-vdW-DF2 it had the lowest surface energy, by only 1 to 3%, of 8 endings of 5 low-index faces that aren't polar, each in its smallest cell, at chemical potentials midway between those of the film's equilibria with its two neighbouring solids. In rev-vdW-DF2's tests of this slab with Cl, CO and an adatom, a finer k-mesh than the energies' moved an energy of adsorption by up to 0.04 eV (2.2%), a wider cell (where the site was the same) by 0.02 eV (1.0%), and more held layers by 0.08 eV (4.1%), where the percentages are of those energies' mean size.", "method": "Plane-wave PAW DFT. rev-vdW-DF2 made the structures and vibrations, from starts that learned potentials proposed, and r²SCAN+rVV10, optB88-vdW and RPBE are single points on those structures. optB88-vdW is close kin to rev-vdW-DF2, so their agreement shows little, and RPBE has no dispersion, so it binds large fragments too weakly. A star marks what is adsorbed. Each fragment is alone in its cell on a clean face, where a film that grows is crowded and rough. Energies are electronic, with no zero-point energy unless they say so. The slab is Al32Ir32, with its lowest 32 atoms held, in a cell of 1.02 nm² by 25 Å, with a dipole correction. Its k-mesh is 2×2 shifted for structures and 3×3 for energies, which are extrapolated from a Gaussian smearing of 0.2 eV. Each energy had a search for lower electronic states. rev-vdW-DF2's also tested for a magnet, and the other methods have spin only where it found one. Free molecules and solids were relaxed in rev-vdW-DF2 too, in cells and meshes of their own, and each method has one cutoff for them and the slab. Atoms count as bonded within 1.22 times the sum of their covalent radii plus 0.1 Å, and hollows of different stacking aren't told apart. Wavenumbers are with the slab held still, so by the reduced mass the stretch of a bond to one of its atoms is too low, by up to about half where that atom is much the lighter.", "search": "The learned potential PET-MAD relaxed 112 starts, which were made by docking it at random sites. It then tried 64 changes to the lowest. Another learned potential relaxed 144 more starts. DFT relaxed 6 of the proposed structures.", "known_errors": ["Against 9 binding energies of H, O and small molecules on Ru, Rh and Ir, derived from measurements, the mean absolute error was 0.33 eV (29% of the mean size) in rev-vdW-DF2, 0.49 (43%) in r²SCAN+rVV10, 0.33 (29%) in optB88-vdW and 0.29 (25%) in RPBE. In rev-vdW-DF2, all of them were too strong. RPBE's error is mostly that of NH₃ and two alkanes, which it binds too weakly or not at all. In rev-vdW-DF2, 7 differences between them of over 0.2 eV (0.61 on average) were 25% off, and 100% had the right sign. So rev-vdW-DF2 missed our pass mark (0.2 eV and 25%, with differences under 50% off and 85% right in sign). Trends between faces are barely tested. No measured case had a halogen, a precursor or a large ligand, or was on Mo or a compound.", "In all 26 whole reactions that were checked against tabulated enthalpies (of metal halides, carbonyls and RuO₄), all four methods put the way from the gaseous precursor to the film too far uphill, by a mean 1.6 to 1.9 eV a molecule (47% to 57% of the mean size). Their spread doesn't show this error, and how it's shared among the steps is unknown.", "A random 75 early fragments were searched again, about three times as hard and from another seed. In rev-vdW-DF2 that found a state over 0.1 eV lower (3% of a mean formation energy) in 6 of them, by at most 0.8 eV. The larger ones among them had had about 50 to 65 starts on PET-MAD, where later ones have 112."], "first_starts_that_became_something_else_on_PET-MAD": {"Al(CH3)Cl* + H*": 69, "Al(CH3)* + Cl* + H*": 8, "AlCl* + CH3* + H*": 2}, "adsorption_energy_eV": {"reaction": "AlH(CH3)Cl(g) → AlH(CH3)Cl*", "rev-vdW-DF2": -3.05, "r²SCAN+rVV10": -3.44, "optB88-vdW": -2.97, "RPBE": -2.31, "range": "1.13 eV, 38% of their mean size (0.47 eV without RPBE)", "signs": "agree"}, "formation_energy_eV": {"reaction": "Al(solid) + CH4(g) + HCl(g) → AlH(CH3)Cl* + 0.5 H2(g)", "rev-vdW-DF2": -3.08, "r²SCAN+rVV10": -3.39, "optB88-vdW": -3.21, "RPBE": -2.3, "range": "1.09 eV, 36% of their mean size (0.31 eV without RPBE)", "signs": "agree"}, "desorption": {"about": "Whole, by detailed balance with an ideal gas, assuming that every collision sticks with no barrier, on 15 sites a nm². It may react sooner. The adsorbate's atoms vibrate harmonically on a rigid slab, with imaginary modes and those under 50 cm⁻¹ raised to that, which understates the entropy of what is loosely bound.", "°C": [200, 300, 400], "rev-vdW-DF2_zero_point_change_on_adsorbing_eV": 0.04, "free_energy_of_adsorption_at_10_Pa_eV": {"rev-vdW-DF2": [-1.71, -1.45, -1.19], "r²SCAN+rVV10": [-2.1, -1.83, -1.57], "optB88-vdW": [-1.63, -1.37, -1.1], "RPBE": [-0.97, -0.71, -0.44]}, "log10_rate_constant_per_s": {"rev-vdW-DF2": [-14.3, -8.8, -5.0], "r²SCAN+rVV10": [-18.4, -12.2, -7.9], "optB88-vdW": [-13.4, -8.1, -4.4], "RPBE": [-6.4, -2.3, 0.6], "range": [12.0, 9.9, 8.5], "range_without_RPBE": [5.0, 4.1, 3.5]}}, "in_rev-vdW-DF2": {"bonded": "Al to 2 Al and 2 Ir; Cl to 1 Al; H to 1 Ir", "bonds_to_the_slab_Å": {"Al1–Ir(s)": [2.49, 2.67], "Al1–Al(s)": [2.87, 3.01], "Cl6–Al(s)": [2.5], "H7–Ir(s)": [1.64]}, "own_bonds_Å": {"Al1–C2": 1.96, "C2–H3": 1.1, "C2–H4": 1.1, "C2–H5": 1.1, "Al1–Cl6": 2.27}, "bader_charge_e": 0.38, "bader_charges_e": {"Al1": 2.16, "C2": -0.72, "H3": 0.0, "H4": 0.01, "H5": 0.01, "Cl6": -0.85, "H7": -0.22}, "work_function_eV": {"clean": 5.22, "with_it": 5.19}, "d_band_centre_of_the_bonded_atoms_when_clean_eV": -1.69, "largest_move_of_a_slab_atom_Å": 0.17, "wavenumbers_cm-1": "67 76 82 103 142 145 164 251 267 355 634 639 661 665 1176 1393 1395 1962 2927 3005 3009", "poses_and_their_eV_above_it_on_the_structures_mesh": [["Al to 2 Al and 2 Ir; Cl to 1 Al; H to 1 Ir", 0.0], ["Al to 1 Al and 2 Ir; Cl to 1 Ir; H to 1 Ir", 0.61]], "structure_Å": "Al1 0.00 0.00 1.95; C2 -0.96 0.69 3.51; H3 -1.88 1.22 3.21; H4 -0.33 1.41 4.06; H5 -1.24 -0.12 4.19; Cl6 1.69 -1.37 2.63; H7 -1.13 -1.71 1.53; Al(s) -1.91 1.11 -0.09; Al(s) 1.69 -1.43 0.14; Ir(s) 0.73 1.06 -0.17; Ir(s) -1.03 -1.40 -0.08"}, "run_times": ["a search for a fragment's poses with the learned potential PET-MAD (71 atoms): 276 s on 16 vCPUs (Intel Xeon).", "relaxations with a learned potential, and not DFT (71 atoms): 18 s on one shared H100.", "rev-vdW-DF2 relaxation of a slab, 7 runs (64 to 71 atoms): 18 to 552 s each on 16 vCPUs (AMD EPYC, Intel Xeon).", "rev-vdW-DF2 single point on a slab, with a search for lower electronic states, 3 runs (64 to 71 atoms): 13 to 442 s each on 16 vCPUs (AMD EPYC, Intel Xeon).", "r²SCAN+rVV10 single point on a slab, with a search for lower electronic states, 2 runs (64 to 71 atoms): 79 to 99 s each on 16 vCPUs (AMD EPYC).", "optB88-vdW single point on a slab, with a search for lower electronic states, 2 runs (64 to 71 atoms): 30 to 39 s each on 16 vCPUs (AMD EPYC).", "RPBE single point on a slab, with a search for lower electronic states, 2 runs (64 to 71 atoms): 19 to 33 s each on 16 vCPUs (AMD EPYC).", "rev-vdW-DF2 force constants of an adsorbate by finite differences in the DFT code, 2 runs (71 atoms): 247 to 285 s each on 16 vCPUs (AMD EPYC)."]}